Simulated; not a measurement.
{"formula": "EuSi6", "space_group": "Cmcm", "property": "plasma frequency and Fermi velocity", "method": {"name": "r²SCAN", "program": "The DFT code and BoltzTraP2 26.3.1", "known_error": "In our tests on 28 metals, its plasma frequencies missed the measured ones by 13% in the median and were mostly too high, most of all in the magnets Fe and FeSn, at 1.7 and 2.6 times the measured."}, "notes": ["BoltzTraP2 interpolated the bands from 160 irreducible k-points. The sums over the Fermi surface are at 300 K, without spin–orbit coupling. The plasma frequency is Drude's, unscreened. All electrons are taken to have one mean free path λ, which isn't calculated. Correlations that make electrons heavier are left out.", "These are the figures of the magnetic order that is given, and can change much with that order.", "The remaining notes are on the crystal's structure and ground state.", "r²SCAN puts Eu's filled 4f levels too high, which narrows the gap of a compound of divalent Eu or closes it, and its volume can be 5% too small.", "r²SCAN can choose the wrong magnetic order in a metal."], "caution": "The crystal's structure or ground state is in some doubt; see the notes after the results.", "structure": {"cell": {"a": 4.424, "b": 10.255, "c": 11.62}, "sites": [["Eu", "4c", 0, 0.2225, 0.25], ["Si", "8f", 0, 0.0593, 0.6485], ["Si", "8f", 0, 0.2536, 0.5389], ["Si", "8f", 0, 0.4772, 0.6016]], "relaxed_in": "r²SCAN", "starting_structure": "a calculated one from the Materials Project"}, "values": {"plasma_frequency_eV": 4.28, "rms_fermi_velocity_1e5_m_per_s": 6.63, "resistivity_times_mean_free_path_1e-16_ohm_m2": 19.9, "lowest_plasma_frequency_eV": 2.28, "highest_plasma_frequency_eV": 6.54, "resistivity_times_mean_free_path_along_best_axis_1e-16_ohm_m2": 9.57, "resistivity_times_mean_free_path_along_worst_axis_1e-16_ohm_m2": 48.7, "spin_polarisation_of_current_percent": -7}, "ground_state": {"method": "r²SCAN", "program": "dft", "energy_above_hull_meV_per_atom": 146, "magnetic_order": "ferromagnetic", "kind_of_order_is_decided_in_this_method": false}, "notes_on_the_results": {"notes": ["The plasma frequency is 6.54 eV along a, 2.65 along c and 2.28 along b, with a root mean square of 4.28.", "The resistivity times λ is 9.57 × 10⁻¹⁶ Ω m² along a, 39.3 along c and 48.7 along b, with a harmonic mean of 19.9.", "The mean plasma frequency is 2.92 eV for the majority spin and 3.14 eV for the minority spin, which add in squares. In these sums the two spins have 0.19 and 0.11 states per eV and atom, with root-mean-square velocities of 5.65 and 8.08 × 10⁵ m/s. With one relaxation time, the current's spin polarisation is 7%, in favour of the minority spin.", "The remaining notes are on the crystal's structure and ground state.", "The magnetic order is undecided, since the lowest states are too close to rank with confidence."]}, "run_times": {"this_property": ["r²SCAN single point with band energies, 3 runs (14 atoms, 384 k-points, spin-polarised): from 24 s (bands at 68 k-points) to 52 s (bands at 320 k-points) on 16 vCPUs (AMD EPYC), summing to 1.8 min.", "BoltzTraP2, band interpolation and Boltzmann transport, 2 runs (14 atoms, 15 bands): 7 s (68 irreducible k-points) and 8 s (160 irreducible k-points) on 4 vCPUs (Intel Xeon).", "Together these used 30 vCPU-minutes."]}}